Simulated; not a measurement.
{"material": "TiN(001) on MoO₂(−101) (tugarinovite structure)", "family": "metal films on ceramics with which they would react", "design": {"metal": "TiN(001)", "substrate": "MoO2(-101)"}, "interface": "TiN(001) on MoO₂(−101) (tugarinovite structure)", "metal_structure": "rock salt", "model": "A clean film on a clean face, at 0 K. It is strained to a common cell with at least six of its atoms to a layer, and never to a smaller one or a multiple of that, even where the two lattices match, so it usually meets the face at many different sites. The work of adhesion is the work to part them, or twice the metal's surface energy if that is less. The contact angle follows from it by the Young–Dupré equation.", "method": "r²SCAN+rVV10 with PAW at 450 eV, in the DFT code. The learned potential PET-MAD searched for the face's reconstruction and the film's placing, and DFT relaxed the lowest that it found, with the ceramic's lower half held and the film's outer layers rigid. There is no dipole correction. The metal's surface energy is for the film's own strain, by r²SCAN+rVV10, with its own PAW datasets and a smooth cutoff centred on 510 eV. The crystal was strained in the plane as the film is, and its planes' spacing was relaxed. A slab of eight such planes, with one cell in the plane and so no room to reconstruct, was relaxed, and counted from that crystal. With no strain that method gives 1.77 J/m², against 1.78 at 450 eV in the DFT code. Each material's crystal, the ceramic's surface energy and an insulator's band edges were calculated once beforehand, and aren't among this design's timed runs. The crystals and edges are from the DFT code, and a surface energy whose method isn't given above is from the DFT code.", "check_against_measurements": {"summary": "This method failed its check. On 45 pairs that would react, changes in the work of adhesion were 1.3 J/m² from those of liquid drops, mostly read at second hand, where 0.45 was allowed and predicting none gives 0.94. Under half of the large changes had the right sign. The drops' works were divided by 0.78, for temperature. A real drop lies on the products of its reaction, while this film lies on the unreacted crystal. The angle was not scored, and the height and any barrier are unchecked.", "properties": {}}, "known_limit": "There is no Hubbard U, and no spin unless the metal is a magnet, so the oxide's metal ions at the cut face may be poorly described.", "warnings": ["The film is perfectly ordered, and none of its elements is let gather at a face. Its contact angle is only formal."], "caution": "Some of these results are doubtful; see the notes after them.", "work_of_adhesion_J_per_m2": 1.87, "work_to_part_J_per_m2": 1.87, "work_to_part_before_sides_relax_J_per_m2": 2.93, "work_to_part_by_PET_MAD_J_per_m2": 1.06, "given_back_as_sides_relax_J_per_m2": {"film": 0.54, "ceramic": 0.53}, "contact_angle_degrees": 76, "metal_surface_energy_J_per_m2": 1.5, "ceramic_surface_energy_mean_of_both_faces_J_per_m2": 2.04, "first_layer_above_highest_ceramic_atom_angstrom": 1.99, "first_layer_to_nearest_ceramic_atom": {"N–O": {"least_angstrom": 2.74, "mean_angstrom": 2.85, "film_atoms": 10, "film_atoms_near_the_least": 10, "near_means_within_angstrom": 0.35}, "N–Mo": {"least_angstrom": 3.31, "mean_angstrom": 3.69, "film_atoms": 10, "film_atoms_near_the_least": 5, "near_means_within_angstrom": 0.35}, "Ti–O": {"least_angstrom": 1.9, "mean_angstrom": 2.53, "film_atoms": 10, "film_atoms_near_the_least": 6, "near_means_within_angstrom": 0.35}, "Ti–Mo": {"least_angstrom": 3.55, "mean_angstrom": 3.85, "film_atoms": 10, "film_atoms_near_the_least": 6, "near_means_within_angstrom": 0.35}}, "in_the_top_angstrom_of_a_cell_of_the_bare_face": "2 O", "area_angstrom2": 81.1, "film_principal_strains": [-0.0232, -0.0694], "angle_as_laid_between_film_shortest_in_plane_bond_and_face_shortest_repeat_degrees": 43.6, "k_mesh": [5, 2, 1], "crystals": ["MoO₂ is indexed in P21/c, with a = 5.522 Å, b = 4.864 Å, c = 5.625 Å, β = 120.2°, as DFT relaxed it. It started from the Materials Project's entry mp-559140, which PET-MAD relaxed first."], "structure_relaxed_by_PET_MAD": {"cell_angstrom": [[-5.561, 0.0, 0.0], [0.0, -14.591, 0.0], [0.0, 0.0, 29.527]], "elements": ["O", "O", "O", "O", "O", "O", "Mo", "Mo", "Mo", "Mo", "Mo", "Mo", "O", "O", "O", "O", "O", "O", "O", "O", "O", "O", "O", "O", "Mo", "Mo", "Mo", "Mo", "Mo", "Mo", "O", "O", "O", "O", "O", "O", "O", "O", "O", "O", "O", "O", "Mo", "Mo", "Mo", "Mo", "Mo", "Mo", "O", "O", "O", "O", "O", "O", "O", "O", "O", "O", "O", "O", "Mo", "Mo", "Mo", "Mo", "Mo", "Mo", "O", "O", "O", "O", "O", "O", "Ti", "Ti", "Ti", "Ti", "Ti", "Ti", "Ti", "Ti", "Ti", "Ti", "N", "N", "N", "N", "N", "N", "N", "N", "N", "N", "Ti", "Ti", "Ti", "Ti", "Ti", "Ti", "Ti", "Ti", "Ti", "Ti", "N", "N", "N", "N", "N", "N", "N", "N", "N", "N", "Ti", "Ti", "Ti", "Ti", "Ti", "Ti", "Ti", "Ti", "Ti", "Ti", "N", "N", "N", "N", "N", "N", "N", "N", "N", "N", "Ti", "Ti", "Ti", "Ti", "Ti", "Ti", "Ti", "Ti", "Ti", "Ti", "N", "N", "N", "N", "N", "N", "N", "N", "N", "N"], "positions_angstrom": [[-1.455, -4.677, 5.5], [-1.455, -14.404, 5.5], [-1.455, -9.541, 5.5], [-4.354, -5.668, 5.898], [-4.354, -0.804, 5.898], [-4.354, -10.532, 5.898], [-2.845, -9.749, 6.731], [-2.845, -4.885, 6.731], [-2.845, -0.021, 6.731], [-0.232, -4.954, 6.943], [-0.232, -0.09, 6.943], [-0.232, -9.817, 6.943], [-4.331, -8.696, 7.688], [-4.331, -3.832, 7.688], [-4.331, -13.559, 7.688], [-1.591, -8.664, 7.896], [-1.591, -3.801, 7.896], [-1.591, -13.528, 7.896], [-2.921, -6.21, 8.111], [-2.921, -1.346, 8.111], [-2.921, -11.074, 8.111], [-0.251, -6.343, 8.22], [-0.251, -1.479, 8.22], [-0.251, -11.206, 8.22], [-4.225, -7.294, 9.199], [-4.225, -2.431, 9.199], [-4.225, -12.158, 9.199], [-1.755, -7.274, 9.308], [-1.755, -2.411, 9.308], [-1.755, -12.138, 9.308], [-0.179, -8.248, 10.226], [-0.179, -3.384, 10.226], [-0.179, -13.112, 10.226], [-3.039, -8.349, 10.389], [-3.039, -3.485, 10.389], [-3.039, -13.213, 10.389], [-4.377, -5.917, 10.517], [-4.377, -1.054, 10.517], [-4.377, -10.781, 10.517], [-1.66, -5.815, 10.664], [-1.673, -0.976, 10.714], [-1.667, -10.679, 10.7], [-0.111, -9.69, 11.616], [-0.114, -4.816, 11.551], [-0.108, -14.595, 11.628], [-3.174, -4.881, 11.686], [-3.174, -14.633, 11.743], [-3.177, -9.745, 11.727], [-1.606, -8.731, 12.776], [-1.588, -3.898, 12.676], [-1.603, -13.626, 12.751], [-4.463, -8.689, 12.902], [-4.473, -3.83, 12.811], [-4.464, -13.564, 12.882], [-0.252, -6.206, 12.987], [-0.267, -1.4, 13.025], [-0.261, -11.095, 13.003], [-3.07, -6.332, 13.039], [-3.07, -1.442, 13.303], [-3.073, -11.159, 13.19], [-1.564, -7.262, 13.989], [-1.542, -2.603, 14.022], [-1.551, -12.232, 14.008], [-4.555, -7.233, 14.071], [-4.615, -2.534, 14.129], [-4.59, -12.181, 14.095], [-3.041, -7.23, 15.402], [-3.049, -3.283, 15.265], [-3.047, -12.567, 15.371], [-0.314, -7.046, 15.515], [-0.335, -3.37, 15.417], [-0.327, -12.552, 15.53], [-5.861, -18.373, 17.42], [-5.854, -15.471, 17.774], [-5.858, -12.568, 17.541], [-5.854, -9.655, 17.775], [-5.856, -21.335, 17.519], [-8.634, -18.358, 17.139], [-8.634, -15.478, 17.762], [-8.632, -12.572, 17.377], [-8.635, -9.653, 17.759], [-8.632, -21.348, 17.41], [-7.259, -16.925, 17.598], [-7.248, -14.04, 17.555], [-7.249, -11.094, 17.558], [-7.242, -8.213, 17.613], [-7.266, -19.836, 17.48], [-4.454, -16.925, 17.581], [-4.462, -14.038, 17.545], [-4.46, -11.097, 17.548], [-4.466, -8.211, 17.602], [-4.445, -19.837, 17.47], [-7.249, -19.848, 19.715], [-7.249, -16.971, 19.778], [-7.248, -14.003, 19.783], [-7.248, -11.126, 19.781], [-7.247, -8.155, 19.781], [-4.461, -19.848, 19.714], [-4.463, -16.971, 19.775], [-4.463, -14.002, 19.782], [-4.463, -11.126, 19.779], [-4.464, -8.154, 19.779], [-5.854, -18.407, 19.683], [-5.854, -15.484, 19.765], [-5.854, -12.564, 19.734], [-5.854, -9.643, 19.771], [-5.854, -21.299, 19.706], [-8.635, -18.408, 19.724], [-8.635, -15.485, 19.764], [-8.634, -12.565, 19.708], [-8.635, -9.642, 19.764], [-8.634, -21.3, 19.683], [-5.855, -18.398, 21.914], [-5.855, -15.479, 21.914], [-5.855, -12.561, 21.914], [-5.855, -9.643, 21.914], [-5.855, -21.316, 21.914], [-8.635, -18.398, 21.914], [-8.635, -15.479, 21.914], [-8.635, -12.561, 21.914], [-8.635, -9.643, 21.914], [-8.635, -21.316, 21.914], [-7.245, -16.938, 21.914], [-7.245, -14.02, 21.914], [-7.245, -11.102, 21.914], [-7.245, -8.184, 21.914], [-7.245, -19.857, 21.914], [-4.465, -16.938, 21.914], [-4.465, -14.02, 21.914], [-4.465, -11.102, 21.914], [-4.465, -8.184, 21.914], [-4.465, -19.857, 21.914], [-7.245, -19.857, 24.027], [-7.245, -16.938, 24.027], [-7.245, -14.02, 24.027], [-7.245, -11.102, 24.027], [-7.245, -8.184, 24.027], [-4.465, -19.857, 24.027], [-4.465, -16.938, 24.027], [-4.465, -14.02, 24.027], [-4.465, -11.102, 24.027], [-4.465, -8.184, 24.027], [-5.855, -18.398, 24.027], [-5.855, -15.479, 24.027], [-5.855, -12.561, 24.027], [-5.855, -9.643, 24.027], [-5.855, -21.316, 24.027], [-8.635, -18.398, 24.027], [-8.635, -15.479, 24.027], [-8.635, -12.561, 24.027], [-8.635, -9.643, 24.027], [-8.635, -21.316, 24.027]]}, "structure_relaxed_by_DFT": {"cell_angstrom": [[-5.561, 0.0, 0.0], [0.0, -14.591, 0.0], [0.0, 0.0, 29.527]], "elements": ["O", "O", "O", "O", "O", "O", "Mo", "Mo", "Mo", "Mo", "Mo", "Mo", "O", "O", "O", "O", "O", "O", "O", "O", "O", "O", "O", "O", "Mo", "Mo", "Mo", "Mo", "Mo", "Mo", "O", "O", "O", "O", "O", "O", "O", "O", "O", "O", "O", "O", "Mo", "Mo", "Mo", "Mo", "Mo", "Mo", "O", "O", "O", "O", "O", "O", "O", "O", "O", "O", "O", "O", "Mo", "Mo", "Mo", "Mo", "Mo", "Mo", "O", "O", "O", "O", "O", "O", "Ti", "Ti", "Ti", "Ti", "Ti", "Ti", "Ti", "Ti", "Ti", "Ti", "N", "N", "N", "N", "N", "N", "N", "N", "N", "N", "Ti", "Ti", "Ti", "Ti", "Ti", "Ti", "Ti", "Ti", "Ti", "Ti", "N", "N", "N", "N", "N", "N", "N", "N", "N", "N", "Ti", "Ti", "Ti", "Ti", "Ti", "Ti", "Ti", "Ti", "Ti", "Ti", "N", "N", "N", "N", "N", "N", "N", "N", "N", "N", "Ti", "Ti", "Ti", "Ti", "Ti", "Ti", "Ti", "Ti", "Ti", "Ti", "N", "N", "N", "N", "N", "N", "N", "N", "N", "N"], "positions_angstrom": [[-1.455, -4.677, 5.5], [-1.455, -14.404, 5.5], [-1.455, -9.541, 5.5], [-4.354, -5.668, 5.898], [-4.354, -0.804, 5.898], [-4.354, -10.532, 5.898], [-2.845, -9.749, 6.731], [-2.845, -4.885, 6.731], [-2.845, -0.021, 6.731], [-0.232, -4.954, 6.943], [-0.232, -0.09, 6.943], [-0.232, -9.817, 6.943], [-4.331, -8.696, 7.688], [-4.331, -3.832, 7.688], [-4.331, -13.559, 7.688], [-1.591, -8.664, 7.896], [-1.591, -3.801, 7.896], [-1.591, -13.528, 7.896], [-2.921, -6.21, 8.111], [-2.921, -1.346, 8.111], [-2.921, -11.074, 8.111], [-0.251, -6.343, 8.22], [-0.251, -1.479, 8.22], [-0.251, -11.206, 8.22], [-4.225, -7.294, 9.199], [-4.225, -2.431, 9.199], [-4.225, -12.158, 9.199], [-1.755, -7.274, 9.308], [-1.755, -2.411, 9.308], [-1.755, -12.138, 9.308], [-0.179, -8.248, 10.226], [-0.179, -3.384, 10.226], [-0.179, -13.112, 10.226], [-3.039, -8.349, 10.389], [-3.039, -3.485, 10.389], [-3.039, -13.213, 10.389], [-4.377, -5.917, 10.517], [-4.377, -1.054, 10.517], [-4.377, -10.781, 10.517], [-1.663, -5.819, 10.686], [-1.671, -0.978, 10.723], [-1.671, -10.678, 10.671], [-0.103, -9.7, 11.593], [-0.112, -4.825, 11.576], [-0.104, -14.584, 11.62], [-3.186, -4.846, 11.682], [-3.184, -14.629, 11.758], [-3.18, -9.767, 11.721], [-1.636, -8.766, 12.738], [-1.584, -3.882, 12.659], [-1.601, -13.604, 12.713], [-4.45, -8.709, 12.865], [-4.482, -3.792, 12.796], [-4.464, -13.527, 12.854], [-0.243, -6.246, 13.024], [-0.276, -1.377, 13.034], [-0.28, -11.104, 12.915], [-3.063, -6.26, 13.061], [-3.094, -1.438, 13.295], [-3.094, -11.146, 13.183], [-1.646, -7.299, 13.965], [-1.534, -2.594, 14.044], [-1.532, -12.223, 13.997], [-4.457, -7.266, 14.045], [-4.678, -2.516, 14.16], [-4.662, -12.151, 14.096], [-3.025, -7.126, 15.413], [-3.068, -3.366, 15.204], [-3.061, -12.639, 15.304], [-0.311, -7.103, 15.425], [-0.345, -3.639, 15.316], [-0.352, -12.902, 15.44], [-5.867, -18.47, 17.263], [-5.864, -15.554, 17.572], [-5.866, -12.67, 17.401], [-5.861, -9.729, 17.582], [-5.861, -21.416, 17.385], [-8.641, -18.436, 17.046], [-8.645, -15.558, 17.589], [-8.642, -12.658, 17.237], [-8.642, -9.729, 17.585], [-8.636, -21.408, 17.387], [-7.261, -17.017, 17.475], [-7.264, -14.117, 17.485], [-7.254, -11.184, 17.448], [-7.248, -8.287, 17.501], [-7.266, -19.909, 17.431], [-4.468, -17.019, 17.462], [-4.465, -14.116, 17.469], [-4.47, -11.185, 17.432], [-4.471, -8.284, 17.49], [-4.456, -19.91, 17.422], [-7.256, -19.919, 19.58], [-7.255, -17.046, 19.609], [-7.255, -14.084, 19.621], [-7.255, -11.203, 19.612], [-7.25, -8.24, 19.613], [-4.467, -19.918, 19.58], [-4.472, -17.045, 19.61], [-4.471, -14.083, 19.616], [-4.47, -11.202, 19.614], [-4.473, -8.239, 19.611], [-5.862, -18.48, 19.594], [-5.863, -15.565, 19.613], [-5.862, -12.642, 19.625], [-5.862, -9.723, 19.626], [-5.862, -21.375, 19.6], [-8.643, -18.48, 19.617], [-8.644, -15.564, 19.629], [-8.643, -12.642, 19.613], [-8.642, -9.72, 19.631], [-8.642, -21.38, 19.603], [-5.863, -18.472, 21.8], [-5.863, -15.554, 21.8], [-5.863, -12.636, 21.8], [-5.863, -9.718, 21.8], [-5.863, -21.39, 21.8], [-8.643, -18.472, 21.8], [-8.643, -15.554, 21.8], [-8.643, -12.636, 21.8], [-8.643, -9.718, 21.8], [-8.643, -21.39, 21.8], [-7.253, -17.013, 21.8], [-7.253, -14.095, 21.8], [-7.253, -11.177, 21.8], [-7.253, -8.258, 21.8], [-7.253, -19.931, 21.8], [-4.472, -17.013, 21.8], [-4.472, -14.095, 21.8], [-4.472, -11.177, 21.8], [-4.472, -8.258, 21.8], [-4.472, -19.931, 21.8], [-7.253, -19.931, 23.912], [-7.253, -17.013, 23.912], [-7.253, -14.095, 23.912], [-7.253, -11.177, 23.912], [-7.253, -8.258, 23.912], [-4.472, -19.931, 23.912], [-4.472, -17.013, 23.912], [-4.472, -14.095, 23.912], [-4.472, -11.177, 23.912], [-4.472, -8.258, 23.912], [-5.863, -18.472, 23.912], [-5.863, -15.554, 23.912], [-5.863, -12.636, 23.912], [-5.863, -9.718, 23.912], [-5.863, -21.39, 23.912], [-8.643, -18.472, 23.912], [-8.643, -15.554, 23.912], [-8.643, -12.636, 23.912], [-8.643, -9.718, 23.912], [-8.643, -21.39, 23.912]]}, "notes_on_the_results": {"warnings": ["To fit the cell, the film's area is reduced by over 5%. The metal's surface energy is that strained film's. The comparison with measurements used unstrained ones, so it doesn't test this one.", "The work to part, the contact angle and any cap on the work of adhesion are the strained film's too. A thick film or a drop would shed the strain, and its values would need a less strained cell.", "By PET-MAD's energies of known phases, these two would react, by 0.29 eV an atom. This is their contact before any new phase has grown."]}, "run_times": ["search of a film's placings with PET-MAD (152 atoms): 140 s on 16 vCPUs (Intel Xeon).", "r²SCAN+rVV10 relaxation of a slab, 5 runs (72 to 152 atoms): 72 to 892 s each on 16 vCPUs (AMD EPYC, Intel Xeon).", "r²SCAN+rVV10 relaxation of a metal's crystal and slab, 2 runs (16 atoms): 81 to 107 s each on 16 vCPUs (Intel Xeon)."]}